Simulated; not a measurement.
{"formula": "ZrTi4N2", "space_group": "R-3m", "property": "relaxed structure and formation energy", "method": {"name": "r²SCAN", "program": "dft", "known_error": "On compounds other than oxides and halides in our tests, it missed measured formation enthalpies by 0.06 eV per atom and volumes by 1.6% on average. Its competing phases and elements may have used any of our builds. Put on one zero, their energies agreed within 0.13 meV per atom in nine of ten, but about one magnetic run in fifty ended in another state."}, "notes": ["A learned potential took the relaxation's first steps, and DFT finished it. No distortion of lower symmetry was looked for, except any that an order of spins or orbitals brings, so the crystal may be unstable against one.", "The hull is built from a list of measured and predicted phases of these elements, in the same method. Most of those were relaxed by a learned potential and then loosely by DFT, which in a few left the potential's cell as it was.", "In our tests the cohesive energies of 22 transition metals missed by 0.4 eV per atom on average, and a compound carries its elements' errors in proportion.", "The states at the Fermi level are averaged over about 0.1 eV.", "A label such as Ti1 counts that element's sites, in the structure's order.", "The formation energy is relative to ω-Zr (lower in r²SCAN than its usual form), ω-Ti (lower in r²SCAN than its usual form) and N₂ molecules.", "Our list of phases has no other structure of this formula, so none was compared."], "caution": "Some of these results are doubtful; see the notes after them.", "values": {"formation_energy_eV_per_atom": -1.156, "energy_above_hull_meV_per_atom": 102, "cohesive_energy_eV_per_atom": 6.01, "band_gap_eV": 0.0, "states_at_fermi_level_per_eV_per_atom": 0.93, "unenhanced_sommerfeld_coefficient_mJ_per_K2_per_mol_of_atoms": 2.18, "density_g_per_cm3": 5.29, "volume_Å3_per_atom": 13.93, "magnetic_order": "antiferromagnetic", "kind_of_order_is_decided_in_this_method": false, "net_moment_μB_per_formula_unit": 0.0, "dimensions_of_bonding": 3, "is_polar": false, "nearest_neighbours_Å": {"Ti–N": 2.07, "Zr–Zr": 3.01}, "neighbours": {"Zr": "6 Zr at 3.01 Å and 6 Ti at 3.20 Å [cuboctahedron]", "Ti1": "3 N at 2.09 Å and 12 Ti (3 at 2.88, 6 at 3.01 and 3 at 3.03 Å)", "Ti2": "3 N at 2.07 Å, 9 Ti (3 at 2.88 and 6 at 3.01 Å) and 3 Zr at 3.20 Å", "N": "6 Ti (3 at 2.07 and 3 at 2.09 Å) [NTi₆ octahedron]"}, "lowest_mixture_of_other_formulas": [{"formula": "ZrTi2N", "space_group": "Cmmm", "share_of_atoms": 0.571, "formation_energy_eV_per_atom": -1.107, "structure_is_from": "Alexandria"}, {"formula": "Ti2N", "space_group": "P4_2/mnm", "share_of_atoms": 0.429, "formation_energy_eV_per_atom": -1.458, "structure_is_from": "the Materials Project"}], "energy_above_that_mixture_meV_per_atom": 102}, "structure": {"cell": {"a": 3.007, "c": 37.356}, "sites": [["Zr", "3a", 0, 0, 0], ["Ti", "6c", 0, 0, 0.1334], ["Ti", "6c", 0, 0, 0.4053], ["N", "6c", 0, 0, 0.2312]], "relaxed_in": "r²SCAN", "before_relaxation": {"source": "a calculated one from the Alexandria database", "space_group": "R-3m", "cell": {"a": 3.018, "c": 37.418}, "sites": [["Zr", "3a", 0, 0, 0], ["Ti", "6c", 0, 0, 0.1338], ["Ti", "6c", 0, 0, 0.4055], ["N", "6c", 0, 0, 0.2312]]}}, "notes_on_the_results": {"notes": ["Through its 3 N, each Ti shares edges with 3 Ti, and corners with 9 Ti (Ti–N–Ti 92 to 179°). That count leaves out Zr.", "The magnetic order is undecided, since the lowest states are too close to rank with confidence. DFT often gives a metal weak moments that the real one lacks, so this one's may not be real."]}, "run_times": {"relaxation_and_ground_state": ["The learned potential PET-MAD, first guess at the structure, which DFT may not use (7 atoms): 10 s on 4 vCPUs (AMD EPYC).", "r²SCAN single point, 12 runs: from 2 s (7 atoms, 361 k-points, light settings) to 1.9 min (14 atoms, 512 k-points, spin-polarised) on 4 vCPUs, summing to 5.5 min.", "r²SCAN single point, 2 runs (14 atoms, 200 k-points, spin-polarised, light settings): 15 to 23 s each on 16 vCPUs (AMD EPYC).", "r²SCAN relaxation (7 atoms, 400 k-points, spin-polarised, 5 steps): 12 s on 16 vCPUs (AMD EPYC).", "r²SCAN relaxation (14 atoms, 512 k-points, spin-polarised, 4 steps): 87 s on 4 vCPUs (Intel Xeon 6975P-C).", "r²SCAN single point with band energies (14 atoms, 512 k-points, bands at 125 k-points, spin-polarised): 3 s on one H100 GPU.", "Together these used 42 vCPU-minutes and 3 s of an H100."]}}